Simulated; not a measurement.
{"formula": "RbAuI2Br", "space_group": "C2/m", "property": "electric field gradients and quadrupole couplings", "method": {"name": "r²SCAN+rVV10", "program": "dft", "known_error": "These runs use's own PAW data, which differ from the ground state's."}, "notes": ["The gradients are for atoms at rest. Vzz is the tensor's principal value of largest size. A coupling is the size of eQVzz/h, for the isotope's tabulated quadrupole moment Q (Stone, IAEA, INDC(NDS)-0833, 2021). A site's number counts its element's sites in the structure's order.", "Spin–orbit coupling is left out, which can move the gradients at and beside Au and I. In our tests it moved some heavy elements' by next to nothing, and Bi's in Bi₂Se₃ by over half."], "caution": "The crystal's structure or ground state is in some doubt; see the notes after the results.", "structure": {"cell": {"a": 13.279, "b": 7.899, "c": 8.397, "beta": 123.02}, "sites": [["Rb", "4i", 0.2438, 0, 0.7671], ["Au", "2a", 0, 0, 0], ["Au", "2d", 0, 0.5, 0.5], ["I", "8j", 0.0303, 0.2618, 0.3023], ["Br", "4i", 0.2188, 0, 0.158]], "relaxed_in": "r²SCAN+rVV10", "starting_structure": "a calculated one, made by putting other elements into a structure from the Materials Project or the Crystallography Open Database and relaxing it with the learned potential PET-OMat"}, "values": {"sites": {"Rb": {"Vzz_1e21_V_per_m2": -1.76, "asymmetry": 0.26, "isotope": "87Rb", "quadrupole_coupling_size_MHz": 5.67, "highest_NQR_line_MHz": 2.87}, "Au1": {"Vzz_1e21_V_per_m2": -30.9, "asymmetry": 0.09, "Vzz_axis": "towards a neighbouring Br", "isotope": "197Au", "quadrupole_coupling_size_MHz": 409, "highest_NQR_line_MHz": 205}, "Au2": {"Vzz_1e21_V_per_m2": 7.72, "asymmetry": 0.08, "Vzz_axis": "at 87° to its shortest bond (to I)", "isotope": "197Au", "quadrupole_coupling_size_MHz": 102, "highest_NQR_line_MHz": 51.1}, "I": {"Vzz_1e21_V_per_m2": 81.3, "asymmetry": 0.05, "isotope": "127I", "quadrupole_coupling_size_MHz": 1352, "highest_NQR_line_MHz": 405}, "Br": {"Vzz_1e21_V_per_m2": 41.0, "asymmetry": 0.02, "isotope": "79Br", "quadrupole_coupling_size_MHz": 306, "highest_NQR_line_MHz": 153}}}, "ground_state": {"method": "r²SCAN+rVV10", "program": "dft", "energy_above_hull_meV_per_atom": 0, "magnetic_order": "none"}, "notes_on_the_results": {"notes": ["By Löwdin's projections in the DFT code, Au1's d orbitals hold 9.65 electrons, and dxy + dx²−y² − (dxz + dyz)/2 − dz² is +0.20, with z along the axis of Vzz; Au2's d orbitals hold 9.56 electrons, and dxy + dx²−y² − (dxz + dyz)/2 − dz² is −0.33, with z along the axis of Vzz. These counts move charge from anions to cations, so they compare only between sites with like neighbours, and to about 0.03 electron. A positive imbalance makes Vzz more positive, but uneven p orbitals, which aren't counted, often outweigh it.", "The gradient at Au1 and Au2 is less sure than the known error says. Those of linear gold(I) were 11 to 38% too small, and those of square-planar gold(III) up to 1.9 mm/s off, most of all where the measured one is near zero.", "The remaining notes are on the crystal's structure and ground state.", "In r²SCAN+rVV10, a gap as narrow as this crystal's is often half the real one, or less."]}, "run_times": {"this_property": ["r²SCAN+rVV10 single point with electric field gradients (10 atoms, 5×5×5 k-mesh): 20 s on 4 vCPUs (Intel Xeon).", "r²SCAN+rVV10 single point (10 atoms, 5×5×5 k-mesh): 16 s on 16 vCPUs (Intel Xeon).", "Together these used 5.6 vCPU-minutes."]}}